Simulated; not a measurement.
{"material": "amorphous Ge₃₅Sb₂₁S₃₁Te₁₃", "family": "selector and phase-change alloys", "design": {"base": "Ge", "second": "Sb", "second_percent": 21, "third": "Te", "third_percent": 13, "fourth": "S", "fourth_percent": 31}, "nominal_atomic_percent": {"Ge": 35.0, "S": 31.0, "Sb": 21.0, "Te": 13.0}, "method": "One cell of this glass, which learned potentials quenched from the melt and DFT then relaxed. One cell's values scatter about the glass's. The melts were cooled under a load, which was chosen to bring six trial glasses near their measured densities. So fast a quench leaves more disorder than a real glass has, and the composition may really crystallise or unmix. VASP then calculated the cells in r²SCAN+rVV10 at one k-point, without spin. A learned potential proposes how the ions follow a strain or a field, and directions in which it slides are pinned. That can leave one cell's modulus a fifth too high. The moduli are Voigt's averages, an upper bound. Neighbours are counted within 0.4 Å of the sum of their covalent radii but not across four-membered rings, and their means are over the atoms. The mean bond length averages each kind of bond's median. The formation energy is from the elements' crystals and molecules, with no correction. The electrons' responses are plain r²SCAN's. The spectrum is of independent electrons on a finer mesh, with the empty bands raised by HSE06's shift. Tauc's line is fitted where α is 100,000 to 400,000 per cm. The index is at 1550 nm, from that spectrum alone. The index leaves out the defects' absorption, below the Tauc gap or under 0.25 eV in r²SCAN. A nearly gapless cell's index can be a fifth from the others'.", "check_against_measurements": {"summary": "Against measurements on chalcogenide films and glasses, this method's mean error, and its root-mean-square error in a change, were: density 3% low and 4% (32 cases, and 1 with no value); Young's modulus 14% low and 20% (32 cases); index 7% high and 11% (18 cases); dielectric constant κ 4% high and 24% (8 cases, and 2 with no value); Tauc gap 22% low and 29% (27 cases). Over amorphous materials of all sorts, they were 1% high and 2% for 50 bond lengths, and 1% high and 13% for 53 coordination numbers. Between like materials the Tauc gap did no better than predicting no change. There were too few cases to judge dielectric constant κ. No formation energy or thermal conductivity was compared.", "properties": {"density": {"bar": "met", "least_change_taken_as_resolved": "10%"}, "Young's modulus": {"bar": "missed, with an error in a change of 20%, against a bar of 13% and 44% for predicting no change", "least_change_taken_as_resolved": "22%"}, "refractive index": {"bar": "missed, with an error in a change of 11%, against a bar of 3.5% and 22% for predicting no change", "least_change_taken_as_resolved": "13%"}, "mean bond length": {"bar": "missed, with an error in a change of 2.7% among films, against a bar of 2% and 22% for predicting no change", "least_change_taken_as_resolved": "4%"}, "mean coordination number": {"bar": "missed, with an error in a change of 13% (15% among films), against a bar of 10% and 69% for predicting no change", "least_change_taken_as_resolved": "17%"}}, "failed": {"Tauc gap, between like materials": "an error in a change of 29%, against a bar of 9% and 24% for predicting no change"}}, "atoms_in_the_cell": {"Ge": 34, "S": 30, "Sb": 20, "Te": 13}, "density_g_per_cm3": 4.647, "youngs_modulus_gpa": 37.488, "mean_coordination": 2.907, "mean_bond_length_angstrom": 2.519, "formation_energy_ev_per_atom": -0.07, "bulk_modulus_gpa": 24.638, "shear_modulus_gpa": 15.038, "failures": [], "structure_from_the_learned_potential": {"cubic_cell_side_angstrom": 13.858, "positions_angstrom": {"Ge": [[2.079, 0.594, 0.888], [5.795, 10.446, 3.147], [2.534, 4.675, 2.465], [1.186, 9.287, 10.084], [13.146, 6.593, 12.786], [7.332, 9.382, 4.841], [3.134, 1.874, 4.404], [2.104, 1.413, 7.918], [5.058, 2.185, 9.648], [3.382, 11.406, 6.622], [4.012, 0.534, 2.445], [11.614, 11.544, 11.281], [1.646, 3.118, 0.676], [1.673, 8.22, 3.72], [7.446, 4.097, 8.098], [10.651, 11.105, 0.759], [0.393, 12.336, 4.423], [0.696, 3.806, 10.391], [12.543, 1.348, 1.765], [9.15, 7.053, 12.553], [2.446, 8.494, 7.098], [10.995, 12.828, 7.964], [5.441, 5.61, 7.606], [0.203, 13.245, 1.97], [11.495, 9.313, 10.35], [7.34, 2.42, 4.827], [3.384, 9.926, 3.176], [7.489, 0.082, 1.041], [6.036, 12.943, 2.738], [7.178, 2.618, 1.085], [3.02, 8.196, 13.614], [9.416, 9.579, 7.598], [10.794, 2.107, 7.206], [9.769, 13.242, 1.571]], "S": [[10.626, 13.141, 10.115], [8.799, 3.567, 6.313], [13.273, 3.286, 0.815], [2.735, 11.824, 4.219], [4.361, 9.23, 6.314], [1.449, 6.725, 2.045], [9.333, 0.262, 7.35], [1.875, 0.623, 5.795], [12.792, 0.097, 7.292], [10.877, 0.898, 0.317], [2.417, 7.508, 9.069], [0.932, 8.3, 12.376], [13.03, 8.329, 9.145], [1.513, 3.454, 4.065], [8.457, 3.166, 2.966], [2.714, 10.245, 1.031], [7.108, 4.521, 11.675], [7.52, 10.464, 6.852], [9.825, 11.377, 12.571], [7.191, 2.062, 9.012], [11.256, 10.792, 7.094], [4.935, 2.477, 1.721], [6.216, 8.835, 1.62], [1.691, 6.941, 5.583], [1.297, 10.387, 7.16], [11.321, 8.138, 12.315], [4.265, 4.282, 9.281], [4.2, 0.66, 8.277], [13.503, 12.13, 12.217], [9.31, 9.414, 9.814]], "Sb": [[6.839, 9.759, 13.287], [10.281, 13.338, 4.158], [10.923, 2.77, 10.061], [12.54, 7.214, 5.927], [9.695, 8.638, 1.438], [2.003, 4.136, 8.04], [4.881, 11.845, 13.565], [8.793, 2.917, 12.458], [8.53, 5.762, 10.027], [13.364, 11.018, 0.608], [7.268, 6.723, 5.238], [7.464, 13.594, 4.978], [12.396, 7.581, 1.587], [4.975, 3.532, 5.446], [4.775, 2.015, 12.283], [0.472, 13.597, 9.212], [8.645, 5.885, 2.705], [4.808, 5.711, 3.535], [12.359, 5.315, 10.099], [13.34, 1.588, 11.196]], "Te": [[9.731, 9.912, 3.965], [2.404, 4.406, 12.339], [13.348, 9.707, 3.748], [6.836, 13.659, 12.318], [6.475, 7.465, 9.318], [10.313, 4.941, 13.762], [12.776, 4.69, 7.258], [4.444, 9.798, 11.638], [11.9, 5.655, 3.623], [9.746, 7.08, 6.902], [11.677, 1.939, 4.189], [6.247, 5.537, 1.104], [2.642, 0.142, 12.194]]}}, "structure_relaxed_by_dft": {"cubic_cell_side_angstrom": 13.905, "positions_angstrom": {"Ge": [[2.042, 0.614, 0.88], [5.845, 10.497, 3.245], [2.736, 4.63, 2.295], [1.251, 9.268, 10.287], [13.09, 6.459, 12.8], [7.435, 9.323, 4.817], [3.112, 1.934, 4.411], [2.1, 1.482, 7.961], [5.068, 2.265, 9.728], [3.463, 11.531, 6.661], [3.966, 0.542, 2.488], [11.766, 11.542, 11.384], [1.507, 3.101, 0.694], [1.701, 8.311, 3.735], [7.409, 4.155, 8.068], [10.702, 11.073, 0.76], [0.415, 12.461, 4.459], [0.645, 3.877, 10.403], [12.515, 1.261, 1.745], [9.097, 7.067, 12.496], [2.494, 8.589, 7.164], [11.074, 12.857, 7.985], [5.433, 5.728, 7.618], [0.21, 13.26, 1.984], [11.559, 9.333, 10.429], [7.316, 2.513, 4.777], [3.402, 10.014, 3.229], [7.456, 0.081, 1.086], [5.984, 12.989, 2.788], [7.142, 2.608, 1.016], [2.927, 8.05, 13.822], [9.585, 9.577, 7.622], [10.727, 2.072, 7.178], [9.699, 13.143, 1.624]], "S": [[10.824, 13.151, 10.161], [8.774, 3.549, 6.293], [13.16, 3.199, 0.767], [2.746, 11.944, 4.221], [4.446, 9.342, 6.459], [1.595, 6.846, 2.017], [9.315, 0.164, 7.441], [1.867, 0.685, 5.837], [12.84, 0.144, 7.304], [10.778, 0.813, 0.388], [2.428, 7.501, 9.087], [0.863, 8.231, 12.495], [13.148, 8.427, 9.214], [1.528, 3.483, 3.938], [8.501, 3.204, 2.927], [2.716, 10.218, 1.043], [7.144, 4.562, 11.59], [7.735, 10.507, 6.765], [9.916, 11.472, 12.617], [7.197, 2.123, 9.018], [11.416, 10.826, 7.133], [4.956, 2.485, 1.831], [6.275, 8.962, 1.63], [1.82, 7.04, 5.603], [1.401, 10.515, 7.272], [11.296, 8.102, 12.348], [4.244, 4.351, 9.38], [4.165, 0.698, 8.423], [13.628, 12.139, 12.381], [9.379, 9.54, 9.849]], "Sb": [[6.919, 9.819, 13.302], [10.159, 13.259, 4.243], [10.906, 2.855, 10.006], [12.636, 7.141, 5.897], [9.843, 8.591, 1.335], [2.009, 4.191, 8.076], [4.812, 11.799, 13.566], [8.825, 2.929, 12.344], [8.592, 5.818, 9.949], [13.418, 10.946, 0.714], [7.191, 6.656, 5.224], [7.348, 13.733, 5.015], [12.58, 7.593, 1.493], [4.964, 3.605, 5.424], [4.802, 2.028, 12.377], [0.423, 13.732, 9.262], [8.585, 5.82, 2.707], [4.797, 6.005, 3.691], [12.348, 5.397, 9.968], [13.271, 1.664, 11.209]], "Te": [[9.869, 9.693, 3.93], [2.245, 4.433, 12.404], [13.449, 9.85, 3.855], [6.784, 13.657, 12.401], [6.591, 7.575, 9.224], [10.228, 4.948, 13.759], [12.856, 4.609, 7.162], [4.557, 9.749, 11.682], [12.095, 5.642, 3.491], [9.997, 7.087, 7.076], [11.658, 1.769, 4.241], [6.157, 5.618, 1.213], [2.675, 0.166, 12.237]]}}, "run_times": ["melt and quench on a learned NEP in LAMMPS, and an anneal on PET-MAD-S 1.6, 6 runs (97 to 103 atoms): 897 to 1,245 s each on 4 vCPUs (AMD EPYC, Intel Xeon).", "r²SCAN+rVV10 relaxation in VASP, 6 runs (97 to 103 atoms): 397 to 1,556 s each on 16 vCPUs (AMD EPYC, Intel Xeon).", "r²SCAN response to a field in VASP, 3 runs (97 to 103 atoms): 1,747 to 2,396 s each on 16 vCPUs (Intel Xeon).", "r²SCAN+rVV10 force constants in VASP, 3 runs (97 to 103 atoms): 450 to 649 s each on 16 vCPUs (AMD EPYC, Intel Xeon).", "r²SCAN+rVV10 elastic constants in VASP, 6 runs (97 to 103 atoms): 661 to 1,104 s each on 16 vCPUs (AMD EPYC, Intel Xeon).", "HSE06 levels in VASP, 4 runs (97 to 103 atoms): 150 to 192 s each on 16 vCPUs (AMD EPYC, Intel Xeon).", "r²SCAN optical spectrum in VASP, 4 runs (97 to 103 atoms): 415 to 681 s each on 16 vCPUs (AMD EPYC, Intel Xeon).", "r²SCAN response to a field in VASP, with no result: 77 s on 16 vCPUs (AMD EPYC)."]}